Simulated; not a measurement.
{"formula": "Nb2Ir2InBi", "space_group": "I-42d", "property": "refractive index and optical absorption", "method": {"name": "r²SCAN with spin–orbit coupling, by independent particles, with the shift that would give HSE06's gap without the coupling, and without excitons, local fields or phonons", "program": "dft", "known_error": "In our tests it missed 15 measured gaps of compounds of Tl, Pb or Bi by 0.4 eV on average, mostly too low, and eight refractive indices were 4% too high."}, "notes": ["Each transition is smeared by 0.1 eV, which limits how well an onset is placed.", "The onsets share the error of HSE06's gap. In our tests on nine compounds of Pd, Pt or Ir without moments, none an oxide, fluoride or chloride, HSE06 missed the measured gap by 0.3 eV on average, either way.", "The remaining notes are on the crystal's structure and ground state.", "In an intermetallic compound, boride, carbide or silicide of a transition metal, the gap in r²SCAN can be too wide as well as too narrow."], "caution": "Some of these results are doubtful; see the notes after them.", "values": {"refractive_index_at_long_wavelengths": 4.39, "electronic_permittivity": 19.3, "refractive_index_at_589_nm": 6.26, "refractive_index_at_589_nm_by_polarisation": {"across c": 6.23, "along c": 6.32}, "birefringence_at_long_wavelengths": 0.003, "birefringence_at_589_nm": 0.097, "abbe_number": null, "onset_of_direct_absorption_at_1_per_μm_eV": 1.49, "onset_above_band_gap_eV": 0.44, "onset_of_direct_absorption_at_10_per_μm_eV": 1.88, "direct_absorption_at_589_nm_per_μm": 28, "efficiency_of_an_ideal_solar_cell_0.5_μm_thick_by_direct_absorption_percent": 22.2}, "structure": {"cell": {"a": 6.257, "c": 12.548}, "sites": [["Nb", "8c", 0, 0, 0.2448], ["Ir", "8d", 0.2481, 0.25, 0.125], ["In", "4a", 0, 0, 0], ["Bi", "4b", 0, 0, 0.5]], "relaxed_in": "r²SCAN", "starting_structure": "a calculated one from the Open Quantum Materials Database"}, "ground_state": {"method": "r²SCAN", "program": "dft", "energy_above_hull_meV_per_atom": 21, "magnetic_order": "none"}, "notes_on_the_results": {"notes": ["Every transition is moved up by 0.42 eV, which without the coupling would make the least direct gap 1.04 eV, as in HSE06. The coupling leaves r²SCAN's least direct gap as it is. It leaves r²SCAN's band gap as it is, so the band gap is taken as the 1.04 eV in HSE06.", "Direct absorption that is under 1 per μm, but can still matter in a thick piece, begins at the least direct gap of 1.04 eV. The absorption at 589 nm is rough: near that height above the edge, a sum on this k-mesh without the coupling is up to 20% off the converged absorption. The absorption that is given below without the coupling is the converged one.", "Some polarisation reaches 1 per μm at 1.46 eV, and at 1.60 eV all of them do, a spread of 0.14 eV. By axis, it is first reached at 1.46 eV across c and 1.60 eV along c.", "Up to 8 eV, the mean ε₂, smoothed by 0.1 eV, has peaks of 33 at 2.5 eV and 17 at 5.0 eV.", "Light of 589 nm lies above the direct gap, so the index there is the real part of a complex one, which we haven't tested and which can change fast with the wavelength. The mean index doesn't rise from 656 nm to 486, where it is 6.00 and 5.39, so it has no Abbe number.", "Sunlight (AM1.5G) offers 46.0 mA/cm² above the band gap of 1.04 eV, of which a film 500 nm thick on a mirror, with no reflection at its front, absorbs 32.4. With only the radiative loss of a perfect absorber with that gap, a film's efficiency would be 22.2%.", "Without the coupling, by the same functional and shift, absorption would reach 1 per μm at 1.46 eV, which is 0.42 eV above its band gap of 1.04 eV; the spread between polarisations would be 0.18 eV; at 589 nm the absorption would be 28 per μm and the index 6.15; a film's efficiency would be 22.9%."]}, "run_times": {"this_property": ["r²SCAN single point (12 atoms, 36 k-points): 11 s on 4 vCPUs (AMD EPYC).", "HSE06 single point with band energies (12 atoms, 75 k-points, bands at 5 k-points): 50 s on 16 vCPUs (AMD EPYC).", "r²SCAN+SOC single point with band energies (12 atoms, 75 k-points, with a search for the band edges over many further k-points): 24 s on 16 vCPUs (AMD EPYC).", "r²SCAN+SOC ground state and band symmetries (12 atoms, 4×4×4 k-mesh): 62 s on 16 vCPUs (AMD EPYC).", "r²SCAN+SOC single point with independent-particle optics (12 atoms, 6×6×6 k-mesh, 18×18×18 k-mesh for the optics, 352 bands): 20 min on 16 vCPUs (AMD EPYC).", "r²SCAN single point with independent-particle optics (12 atoms, 6×6×6 k-mesh, 18×18×18 k-mesh for the optics, 176 bands): 2.8 min on 16 vCPUs (AMD EPYC).", "r²SCAN single point with independent-particle optics (12 atoms, 147 k-points, 176 bands, k·p interpolation between the k-points): 1.7 min on 4 vCPUs (AMD EPYC).", "Together these used 6.8 vCPU-hours."]}}